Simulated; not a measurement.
{"formula": "BaCr(PO4)2", "space_group": "C2/m", "property": "surface energy and band edges", "of": {"face": "(1 1 -2)", "termination": "O, with O at 0.24 Å and 2 O at 0.95 Å beneath it as cut"}, "method": {"name": "r²SCAN on a slab, with HSE06 for the band edges that are marked so", "program": "dft", "known_error": "Magnets with a gap are untested, and on ten faces of other crystals ionisation energies were on average 0.8 eV too low in r²SCAN and 0.4 eV off in HSE06, and up to 1.7 and 1.1 too low."}, "notes": ["The slab was started in the crystal's magnetic order, and no other was tried at the face.", "The band edges are the crystal's own, and leave out the face's states in the gap.", "The moments are sizes, for each element's outermost atoms, however deep those lie. Each is within a sphere whose radius is about 0.4 of its atom's shortest bond, so a change in that bond at the face changes the value by that alone.", "The cut breaks 11.2 Ba–O (2.77 to 3.06 Å) and 3.7 Cr–O (1.94 Å) bonds per nm², for the two new faces together.", "The slab's atoms weren't shaken in DFT, so any distortion that orders the orbitals at the face may have been missed. In our tests with a U on six faces whose ions have a choice of orbitals, shaking lowered two surface energies, by 12 and 23%.", "The slab is bare and stoichiometric. A learned potential (PET-OMat) chose its cut and starting positions, from which r²SCAN relaxed it, with its middle held. A reconstruction may have been missed.", "The remaining notes are on the crystal's structure and ground state.", "r²SCAN can choose the wrong magnetic order, or give one to a crystal that really has none."], "caution": "Some of these results are doubtful; see the notes after them.", "values": {"surface_energy_J_per_m2": 0.71, "ionisation_energy_eV": 7.37, "electron_affinity_eV": 6.89, "ionisation_energy_hse06_eV": 8.92, "electron_affinity_hse06_eV": 6.79, "gap_at_face_eV": 0.31, "filled_surface_states_above_valence_top_eV": 0.17, "tensile_surface_stress_averaged_over_directions_N_per_m": 0.8, "outer_atoms_move_out_from_slab_middle_A": {"O": -0.16}, "moment_within_spheres_of_topmost_atoms_μB": {"Cr": 1.62}, "their_moment_within_spheres_in_the_crystal_μB": {"Cr": 1.7}}, "structure": {"cell": {"a": 7.972, "b": 5.168, "c": 7.735, "beta": 95.6}, "sites": [["Ba", "2a", 0, 0, 0], ["Cr", "2c", 0, 0, 0.5], ["P", "4i", 0.3726, 0, 0.7007], ["O", "4i", 0.2296, 0, 0.5506], ["O", "4i", 0.3167, 0, 0.8822], ["O", "8j", 0.0195, 0.2556, 0.3206]], "relaxed_in": "r²SCAN", "starting_structure": "a calculated one, made by putting other elements into a structure from the Materials Project or the Crystallography Open Database and relaxing it with the learned potential PET-OMat", "slab": {"atoms": 144, "thickness_A": 17.8, "surface_cell": {"a": 9.49, "b": 11.39, "gamma": 97.5}}}, "ground_state": {"method": "r²SCAN", "program": "dft", "energy_above_hull_meV_per_atom": 0, "magnetic_order": "antiferromagnetic", "kind_of_order_is_decided_in_this_method": false}, "notes_on_the_results": {"notes": ["In r²SCAN+U (U = 1 eV on Cr) the crystal has a gap of 0.18 eV. Here it's relaxed and cut without the U, which our slabs keep only for closed shells, or for magnets with a clear gap. The slab's d or f electrons may still have settled in other orbitals than the crystal's, which isn't checked directly.", "The remaining notes are on the crystal's structure and ground state.", "The magnetic order is undecided, since the lowest states are too close to rank with confidence.", "The gap depends on the order: in r²SCAN and on the same k-points, another state, with a net moment of 2.0 μB per formula unit, has no gap.", "In its magnetic order, a distortion strains the crystal by up to 0.2% and shifts atoms by up to 0.01 Å, which is averaged out in the structure that is given.", "Without a U, the gap in r²SCAN of a compound with moments on an open d shell can be several times too narrow."]}, "run_times": {"this_property": ["The learned potential PET-OMat, first guess at the structure, which DFT may not use (24 atoms): 9 s on 4 vCPUs (Intel Xeon).", "The learned potential PET-OMat, screening and relaxations of candidate slabs, 4 runs: from 2.1 min (at most 96 atoms, 1 face) to 10 min (at most 96 atoms, 11 faces) on 16 vCPUs (AMD EPYC), summing to 20 min.", "r²SCAN relaxation in a fixed cell, 6 runs (spin-polarised, cell with vacuum): from 2.6 min (96 atoms, 9 k-points, 6 steps) to 8.8 min (144 atoms, 9 k-points, 7 steps) on 16 vCPUs, summing to 24 min.", "r²SCAN single point, 12 runs (spin-polarised): from 19 s (24 atoms, 108 k-points) to 6.8 min (120 atoms, 16 k-points, cell with vacuum) on 16 vCPUs, summing to 26 min.", "r²SCAN single point with band energies, 5 runs (spin-polarised): from 14 s (24 atoms, 32 k-points, bands at 1 k-point) to 8.1 min (144 atoms, 9 k-points, bands at 14 k-points, cell with vacuum) on 16 vCPUs (Intel Xeon), summing to 22 min.", "HSE06 single point with band energies (24 atoms, 32 k-points, bands at 3 k-points, spin-polarised): 1.7 min on 16 vCPUs (Intel Xeon).", "HSE06 single point, 3 runs (4 k-points, spin-polarised, cell with vacuum): from 5.6 min (72 atoms) to 24 min (96 atoms) on 16 vCPUs (Intel Xeon), summing to 47 min.", "Together these used 38 vCPU-hours.", "These runs were for 3 cuts of its faces together."]}}